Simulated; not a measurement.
{"material": "amorphous Mg₀.₈Si₀.₂O₁.₀₃N₀.₁₁ on 4H-SiC", "family": "amorphous insulators on GaN and silicon carbide", "design": {"channel": "4H-SiC", "host": "Mg", "guest": "Si", "share": 0.2, "nitrogen": 0.1}, "what": "one cell of amorphous Mg₀.₈Si₀.₂O₁.₀₃N₀.₁₁", "formula": "Mg48N6O63Si12", "method": "Quenched from the melt with the learned potential PET-MAD, which also gave the vibrations, and relaxed with its cell in r²SCAN (our DFT code). The gap with vibrations is from one snapshot, so its difference from the gap at rest is noisy. A gap is at Γ. It passes over one filled level for every 20 anions, and up to as many empty ones that are spread over fewer than ten atoms. The optical permittivity is from r²SCAN in VASP.", "check_against_measurements": {"summary": "Barriers for holes were compared with 18 photoemission values from three groups, mostly of simple oxides on GaN. A change of insulator within one group's values was 0.63 eV off, against 1.03 eV for predicting no change, but among the metal oxides alone it was hardly better than predicting no change. Barriers for electrons failed the same check (1.6 eV off, no better than no change), and oxynitrides, the interface's own dipole and the other properties are unchecked.", "properties": {"barrier for holes": {"bar": "missed, with an error in a change of 0.63 eV, where 0.5 was allowed and predicting no change gives 1.03", "least_change_taken_as_resolved": "0.65 eV"}}, "failed": {"barrier for electrons": "an error in a change of 1.63 eV, against a bar of 0.50 and 1.60 for predicting no change"}}, "known_limit": "Against 12 measured cases on GaN and SiC, ten of this method's conduction edges were within about 0.8 eV, as often high as low. MgO's was about 3 eV too low, and that of an oxide of Al and Ti 1.5 eV too high. So a change in the barrier for electrons between insulators was no better than predicting none.", "caveats": ["By our own rule, a cell is partly crystallised if its cations' strongest Bragg peak is over half a perfect crystal's. Glassy ones have 0.15 to 0.4 of it, and some lie between.", "The hybrid's gaps of these glasses can miss those of real films by about 2 eV either way. Silica's is 9.9 eV against a measured 8.9 (Afanas'ev and Stesmans, 2000), and MgO's barriers on GaN are 2.3 eV for holes and 0.1 for electrons, against a measured 1.2 and 2.8 (Supardan and colleagues, 2019)."], "quench_ps": 14.1, "partly_crystallised": false, "density_g_cm3": 2.768, "optical_permittivity_zz": 2.77, "gap_ev": {"r2scan": 3.234, "hse06": 4.165, "dielectric_dependent_pbe0": 5.893, "dielectric_dependent_pbe0_with_vibrations": 5.687}, "cations": {"Mg": {"anions_around": 4.458, "median_bond_angstrom": 2.027}, "Si": {"anions_around": 4.0, "median_bond_angstrom": 1.654}}, "largest_force_left_ev_angstrom": 0.052, "structure_from_learned_potential": {"lattice_angstrom": [[11.6, 0.0, 0.0], [0.0, 11.6, 0.0], [0.0, 0.0, 11.6]], "sites_fractional": [["O", 0.1179, 0.8295, 0.6147], ["Mg", 0.4206, 0.6856, 0.1618], ["O", 0.2947, 0.337, 0.283], ["Mg", 0.2581, 0.499, 0.2461], ["O", 0.7768, 0.1554, 0.053], ["O", 0.8944, 0.8589, 0.6359], ["O", 0.7231, 0.6452, 0.979], ["O", 0.9677, 0.7388, 0.4208], ["Mg", 0.5304, 0.1326, 0.3383], ["Mg", 0.7116, 0.4644, 0.5339], ["O", 0.8119, 0.5908, 0.5967], ["O", 0.3535, 0.8376, 0.1988], ["N", 0.9047, 0.3382, 0.986], ["O", 0.2891, 0.2089, 0.0425], ["Mg", 0.7145, 0.199, 0.817], ["O", 0.7837, 0.0344, 0.8151], ["Mg", 0.623, 0.2473, 0.0269], ["O", 0.1054, 0.2738, 0.8893], ["Mg", 0.1933, 0.9828, 0.6715], ["Mg", 0.4927, 0.8763, 0.279], ["Mg", 0.7382, 0.4698, 0.9924], ["Mg", 0.1017, 0.6793, 0.5201], ["Mg", 0.6835, 0.0769, 0.18], ["Mg", 0.1842, 0.462, 0.5975], ["Mg", 0.405, 0.3978, 0.3926], ["Mg", 0.8564, 0.2109, 0.6059], ["O", 0.6632, 0.7883, 0.4739], ["Mg", 0.2917, 0.7388, 0.6655], ["Mg", 0.3072, 0.976, 0.1235], ["Mg", 0.0607, 0.0016, 0.2153], ["O", 0.8542, 0.3606, 0.5429], ["O", 0.9312, 0.9541, 0.3478], ["O", 0.3591, 0.3111, 0.8262], ["O", 0.9874, 0.7182, 0.7874], ["Mg", 0.1273, 0.1865, 0.5246], ["O", 0.5622, 0.1206, 0.9166], ["O", 0.9996, 0.1029, 0.6066], ["O", 0.6886, 0.1777, 0.6485], ["O", 0.8938, 0.8384, 0.9924], ["Mg", 0.2422, 0.3581, 0.9548], ["Si", 0.8037, 0.4835, 0.2394], ["N", 0.2583, 0.5346, 0.931], ["O", 0.3083, 0.7377, 0.8358], ["O", 0.3487, 0.9066, 0.6754], ["Mg", 0.9712, 0.3836, 0.4273], ["Mg", 0.412, 0.0443, 0.5893], ["Mg", 0.7323, 0.9207, 0.3789], ["Mg", 0.5069, 0.8304, 0.5388], ["O", 0.0316, 0.5152, 0.509], ["Mg", 0.55, 0.2705, 0.5618], ["O", 0.9111, 0.3896, 0.2663], ["O", 0.6082, 0.9885, 0.2989], ["O", 0.5457, 0.2091, 0.1704], ["O", 0.0315, 0.8051, 0.2092], ["Si", 0.2954, 0.0026, 0.3841], ["O", 0.7486, 0.1833, 0.2987], ["Si", 0.3025, 0.2387, 0.7166], ["O", 0.2504, 0.0667, 0.5046], ["O", 0.6451, 0.3522, 0.8983], ["Si", 0.9802, 0.3315, 0.858], ["Mg", 0.131, 0.1456, 0.0087], ["O", 0.5717, 0.7357, 0.2223], ["Mg", 0.0384, 0.9205, 0.9591], ["Mg", 0.6886, 0.777, 0.1078], ["Mg", 0.9225, 0.4791, 0.6486], ["O", 0.1503, 0.9829, 0.0654], ["O", 0.8047, 0.7898, 0.2624], ["Si", 0.0108, 0.8297, 0.7081], ["O", 0.9629, 0.0902, 0.9538], ["Mg", 0.3793, 0.8868, 0.841], ["O", 0.0547, 0.2471, 0.3872], ["O", 0.8972, 0.2497, 0.7725], ["O", 0.4715, 0.575, 0.8115], ["O", 0.4534, 0.6742, 0.9993], ["O", 0.4033, 0.571, 0.32], ["O", 0.5478, 0.1066, 0.4983], ["O", 0.1785, 0.612, 0.6652], ["O", 0.358, 0.0851, 0.283], ["Mg", 0.8355, 0.7236, 0.8729], ["O", 0.4043, 0.9906, 0.9854], ["O", 0.2207, 0.6781, 0.3981], ["O", 0.5362, 0.3056, 0.394], ["Mg", 0.1096, 0.598, 0.8226], ["Mg", 0.2047, 0.7791, 0.2575], ["Si", 0.9126, 0.1981, 0.0427], ["O", 0.3105, 0.4885, 0.4946], ["Mg", 0.525, 0.4177, 0.7829], ["O", 0.403, 0.9229, 0.4309], ["O", 0.4113, 0.2096, 0.6354], ["N", 0.6533, 0.9456, 0.0585], ["N", 0.0098, 0.1769, 0.1533], ["Si", 0.3699, 0.6245, 0.897], ["Mg", 0.8865, 0.5989, 0.4489], ["Mg", 0.1344, 0.2902, 0.234], ["O", 0.8749, 0.5697, 0.1527], ["Mg", 0.3845, 0.1518, 0.9123], ["O", 0.7084, 0.4178, 0.1549], ["Mg", 0.8036, 0.9905, 0.9771], ["Mg", 0.9808, 0.4417, 0.1048], ["Mg", 0.6673, 0.681, 0.3427], ["O", 0.1848, 0.9468, 0.32], ["O", 0.5911, 0.9551, 0.6358], ["O", 0.2433, 0.6411, 0.1496], ["Mg", 0.6783, 0.9152, 0.7703], ["Mg", 0.7611, 0.7456, 0.6116], ["Si", 0.935, 0.8172, 0.3108], ["O", 0.0546, 0.9399, 0.7902], ["Mg", 0.9337, 0.9753, 0.5196], ["N", 0.7495, 0.5304, 0.3638], ["N", 0.1499, 0.4348, 0.1197], ["Si", 0.3404, 0.6158, 0.4413], ["Si", 0.1771, 0.5625, 0.051], ["O", 0.0587, 0.6235, 0.0019], ["Mg", 0.6482, 0.3136, 0.2735], ["Mg", 0.3762, 0.2278, 0.185], ["O", 0.2664, 0.1125, 0.7745], ["O", 0.7093, 0.7541, 0.7678], ["Si", 0.6556, 0.0628, 0.5728], ["Mg", 0.9078, 0.2126, 0.2904], ["O", 0.4053, 0.6961, 0.5344], ["O", 0.5893, 0.4133, 0.6306], ["Mg", 0.9471, 0.7097, 0.0939], ["Mg", 0.5893, 0.6933, 0.8777], ["Mg", 0.948, 0.0805, 0.7797], ["O", 0.7731, 0.0278, 0.5084], ["O", 0.5447, 0.8838, 0.8652], ["O", 0.0013, 0.4561, 0.7935], ["Si", 0.5496, 0.9834, 0.968], ["O", 0.1993, 0.2971, 0.6391]]}, "structure_after_r2scan": {"lattice_angstrom": [[11.436, -0.045, -0.148], [-0.045, 11.526, 0.0], [-0.148, 0.0, 11.814]], "sites_fractional": [["O", 0.1155, 0.8283, 0.6157], ["Mg", 0.4191, 0.7098, 0.1354], ["O", 0.3022, 0.346, 0.2866], ["Mg", 0.2613, 0.5104, 0.2576], ["O", 0.7821, 0.1549, 0.0614], ["O", 0.8902, 0.8592, 0.6352], ["O", 0.7295, 0.6411, 0.9759], ["O", 0.9619, 0.7531, 0.4186], ["Mg", 0.5453, 0.1338, 0.3404], ["Mg", 0.7099, 0.4577, 0.5304], ["O", 0.8045, 0.5948, 0.5842], ["O", 0.352, 0.8486, 0.1936], ["N", 0.9057, 0.3411, 0.9853], ["O", 0.2981, 0.2113, 0.043], ["Mg", 0.7118, 0.1945, 0.8156], ["O", 0.784, 0.0324, 0.8219], ["Mg", 0.6316, 0.2522, 0.0325], ["O", 0.1076, 0.2802, 0.8921], ["Mg", 0.1894, 0.9878, 0.6706], ["Mg", 0.486, 0.8722, 0.2878], ["Mg", 0.7435, 0.4662, 0.9849], ["Mg", 0.0973, 0.6804, 0.5118], ["Mg", 0.6849, 0.0723, 0.1825], ["Mg", 0.1765, 0.4597, 0.5978], ["Mg", 0.4085, 0.3914, 0.4078], ["Mg", 0.8647, 0.2162, 0.6128], ["O", 0.6373, 0.7659, 0.4675], ["Mg", 0.2762, 0.7427, 0.6692], ["Mg", 0.3155, 0.9897, 0.1205], ["Mg", 0.0687, 0.0093, 0.2128], ["O", 0.8563, 0.3628, 0.5464], ["O", 0.9483, 0.9685, 0.339], ["O", 0.3633, 0.3126, 0.8251], ["O", 0.9866, 0.7178, 0.7864], ["Mg", 0.1253, 0.187, 0.5231], ["O", 0.5667, 0.1214, 0.9177], ["O", 0.9992, 0.0997, 0.6054], ["O", 0.7009, 0.1617, 0.6413], ["O", 0.9003, 0.8404, 0.9908], ["Mg", 0.25, 0.3588, 0.9532], ["Si", 0.799, 0.4843, 0.2333], ["N", 0.2617, 0.5341, 0.9358], ["O", 0.2996, 0.737, 0.8341], ["O", 0.3462, 0.9082, 0.6757], ["Mg", 0.9614, 0.3883, 0.4236], ["Mg", 0.4113, 0.0442, 0.5912], ["Mg", 0.7135, 0.8886, 0.3725], ["Mg", 0.494, 0.8261, 0.5453], ["O", 0.024, 0.523, 0.5001], ["Mg", 0.5583, 0.2608, 0.5654], ["O", 0.9066, 0.3889, 0.2627], ["O", 0.6043, 0.9839, 0.2953], ["O", 0.5485, 0.2119, 0.1715], ["O", 0.0374, 0.8035, 0.2098], ["Si", 0.2958, 0.0069, 0.3849], ["O", 0.746, 0.1827, 0.303], ["Si", 0.3049, 0.2389, 0.7172], ["O", 0.2517, 0.0702, 0.5034], ["O", 0.6463, 0.349, 0.8952], ["Si", 0.9793, 0.3348, 0.8591], ["Mg", 0.1347, 0.1523, 0.0124], ["O", 0.5652, 0.733, 0.2213], ["Mg", 0.045, 0.9232, 0.9581], ["Mg", 0.6898, 0.7767, 0.1182], ["Mg", 0.924, 0.494, 0.6422], ["O", 0.1549, 0.989, 0.0665], ["O", 0.8095, 0.8056, 0.2533], ["Si", 0.0082, 0.8293, 0.7073], ["O", 0.9666, 0.0943, 0.9563], ["Mg", 0.3778, 0.8874, 0.839], ["O", 0.0546, 0.2546, 0.3891], ["O", 0.898, 0.2472, 0.7759], ["O", 0.4683, 0.5725, 0.8078], ["O", 0.4588, 0.6837, 0.9854], ["O", 0.4315, 0.57, 0.3562], ["O", 0.5462, 0.0992, 0.4984], ["O", 0.1679, 0.6088, 0.6652], ["O", 0.3572, 0.0917, 0.288], ["Mg", 0.839, 0.7244, 0.8741], ["O", 0.406, 0.9898, 0.9814], ["O", 0.2242, 0.6624, 0.3891], ["O", 0.5457, 0.3047, 0.4012], ["Mg", 0.1089, 0.5982, 0.8255], ["Mg", 0.209, 0.7827, 0.2567], ["Si", 0.917, 0.2013, 0.0448], ["O", 0.3053, 0.4803, 0.5013], ["Mg", 0.5251, 0.4146, 0.7807], ["O", 0.3986, 0.9186, 0.4313], ["O", 0.4147, 0.2097, 0.6384], ["N", 0.6557, 0.9426, 0.0586], ["N", 0.0169, 0.1831, 0.1547], ["Si", 0.3692, 0.6246, 0.8911], ["Mg", 0.8681, 0.6131, 0.436], ["Mg", 0.136, 0.2988, 0.2416], ["O", 0.876, 0.5743, 0.1578], ["Mg", 0.389, 0.1532, 0.9132], ["O", 0.7063, 0.4152, 0.1446], ["Mg", 0.8071, 0.9906, 0.9815], ["Mg", 0.9813, 0.4438, 0.1084], ["Mg", 0.5998, 0.638, 0.351], ["O", 0.1857, 0.946, 0.322], ["O", 0.5951, 0.9435, 0.6323], ["O", 0.2579, 0.6429, 0.1495], ["Mg", 0.6803, 0.913, 0.7706], ["Mg", 0.7483, 0.746, 0.6096], ["Si", 0.9406, 0.8308, 0.3049], ["O", 0.0558, 0.9394, 0.7898], ["Mg", 0.9324, 0.9707, 0.512], ["N", 0.7353, 0.5206, 0.3545], ["N", 0.1526, 0.4399, 0.128], ["Si", 0.3409, 0.6088, 0.4561], ["Si", 0.1827, 0.5624, 0.0546], ["O", 0.0635, 0.6265, 0.0047], ["Mg", 0.6513, 0.3193, 0.2766], ["Mg", 0.3806, 0.2357, 0.1897], ["O", 0.2676, 0.1134, 0.7745], ["O", 0.7101, 0.7506, 0.767], ["Si", 0.6597, 0.0483, 0.5643], ["Mg", 0.909, 0.2058, 0.29], ["O", 0.3896, 0.6945, 0.5526], ["O", 0.5936, 0.406, 0.6332], ["Mg", 0.95, 0.712, 0.0937], ["Mg", 0.5937, 0.6908, 0.8749], ["Mg", 0.9468, 0.0786, 0.7834], ["O", 0.7658, 0.0003, 0.4929], ["O", 0.5458, 0.8868, 0.8613], ["O", 0.9947, 0.4588, 0.7919], ["Si", 0.5532, 0.9827, 0.9659], ["O", 0.1983, 0.2956, 0.6405]]}, "run_times": ["r²SCAN and HSE06 on the channel's crystal in our DFT code (8 atoms): 8 s on 16 vCPUs (Intel Xeon).", "melt, quench and vibrations of the glass with PET-MAD, 6 runs (129 atoms): 1,455 to 1,826 s each on 4 vCPUs (Intel Xeon).", "r²SCAN relaxation of the glass in our DFT code, 6 runs (129 atoms): 192 to 346 s each on 16 vCPUs (Intel Xeon).", "levels of the glass in our DFT code, once with HSE06 and twice with dielectric-dependent PBE0, 6 runs (129 atoms): 408 to 715 s each on 16 vCPUs (Intel Xeon).", "melt and quench of the insulator on the channel with PET-MAD, 10 runs (297 atoms): 570 to 1,697 s each on 16 vCPUs (AMD EPYC, Intel Xeon).", "r²SCAN relaxation of the stack in our DFT code, 10 runs (393 atoms): 175 to 640 s each on 16 vCPUs (Intel Xeon)."]}